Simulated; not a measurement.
{"formula": "Sr2YMnO5", "space_group": "Cmc2_1", "property": "relaxed structure and formation energy", "method": {"name": "r²SCAN+U (U = 1.7 eV on Mn)", "program": "dft", "known_error": "On oxides and halides with a U in our tests, it missed measured formation enthalpies by 0.03 eV per atom and volumes by 1% on average. Its competing phases and elements may have used any of our builds. Put on one zero, their energies agreed within 0.13 meV per atom in nine of ten, but about one magnetic run in fifty ended in another state."}, "notes": ["A learned potential took the relaxation's first steps, and DFT finished it. No distortion of lower symmetry was looked for, except any that an order of spins or orbitals brings, so the crystal may be unstable against one.", "The hull is built from a list of measured and predicted phases of these elements, in the same method. Most of those were relaxed by a learned potential and then loosely by DFT, which in a few left the potential's cell as it was.", "The energies of the metals with a U, and of O₂, F₂ and Cl₂, each have a shift that is fitted to measured formation enthalpies.", "A label such as Sr1 counts that element's sites, in the structure's order.", "The formation energy is relative to fcc Sr (ferromagnetic in r²SCAN, unlike the real metal; the moments lower that metal by about 8 meV per Sr atom), hcp Y (ferromagnetic in r²SCAN, unlike the real metal; the moments lower that metal by about 40 meV per Y atom), Mn's fitted energy and O₂'s fitted energy.", "Our list of phases has no other structure of this formula, so none was compared.", "Its gap is called direct or indirect in the zone of the magnetic cell, which is twice as large as the crystal's primitive cell and folds its bands.", "In our tests on oxides, the gap in r²SCAN with a U missed measured ones by 0.5 eV on average, and was about as often too wide as too narrow.", "r²SCAN+U can choose the wrong magnetic order, or give one to a crystal that really has none."], "caution": "Some of these results are doubtful; see the notes after them.", "structure": {"cell": {"a": 3.452, "b": 13.289, "c": 11.279}, "sites": [["Sr", "4a", 0, 0.0896, 0], ["Sr", "4a", 0, 0.149, 0.3767], ["Y", "4a", 0, 0.2107, 0.657], ["Mn", "4a", 0, 0.4782, 0.2365], ["O", "4a", 0, 0.0456, 0.6462], ["O", "4a", 0, 0.2726, 0.0252], ["O", "4a", 0, 0.3322, 0.2823], ["O", "4a", 0, 0.3789, 0.6951], ["O", "4a", 0, 0.4858, 0.9006]], "relaxed_in": "r²SCAN+U (U = 1.7 eV on Mn)", "before_relaxation": {"source": "a calculated one from the Alexandria database", "space_group": "Cmc2_1", "cell": {"a": 3.501, "b": 13.347, "c": 11.584}, "sites": [["Sr", "4a", 0, 0.0864, 0], ["Sr", "4a", 0, 0.1514, 0.3709], ["Y", "4a", 0, 0.212, 0.6501], ["Mn", "4a", 0, 0.4764, 0.2344], ["O", "4a", 0, 0.0461, 0.6438], ["O", "4a", 0, 0.2706, 0.0194], ["O", "4a", 0, 0.3286, 0.2733], ["O", "4a", 0, 0.3787, 0.6936], ["O", "4a", 0, 0.4873, 0.8974]]}}, "values": {"formation_energy_eV_per_atom": -3.007, "energy_above_hull_meV_per_atom": 92, "band_gap_eV": 1.86, "gap_is_direct": false, "least_direct_gap_eV": 1.89, "density_g_per_cm3": 5.12, "volume_Å3_per_atom": 14.37, "magnetic_order": "antiferromagnetic", "kind_of_order_is_decided_in_this_method": true, "net_moment_μB_per_formula_unit": 0.0, "dimensions_of_bonding": 3, "is_polar": true, "nearest_neighbours_Å": {"Mn–O": 1.91, "Y–O": 2.2, "Sr–O": 2.44}, "neighbours": {"Sr1": "8 O (4 at 2.44 to 2.48, 2 at 2.83 and 2 at 3.18 Å)", "Sr2": "7 O at 2.50 to 2.70 Å [1 more O at 3.34 Å]", "Y": "6 O at 2.20 to 2.30 Å [YO₆ octahedron, angles 78 to 98°]", "Mn": "5 O at 1.91 to 2.03 Å [MnO₅ trigonal bipyramid]", "O1": "2 Mn at 2.03 Å, 1 Y at 2.20 Å and 1 Sr at 2.44 Å", "O2": "2 Y at 2.29 Å and 3 Sr (1 at 2.45 and 2 at 2.62 Å)", "O3": "1 Mn at 2.01 Å, 2 Y at 2.30 Å and 3 Sr (1 at 2.66 and 2 at 3.18 Å)", "O4": "1 Mn at 1.96 Å, 1 Y at 2.28 Å and 4 Sr (2 at 2.70 and 2 at 2.83 Å)", "O5": "1 Mn at 1.91 Å and 4 Sr (2 at 2.48 and 2 at 2.50 Å)"}, "shortest_distances_of_other_pairs_Å": {"Y–Mn": 3.18, "Sr–Mn": 3.26, "Sr–Y": 3.27, "Sr–Sr": 3.45, "Y–Y": 3.45, "Mn–Mn": 3.45}, "lowest_mixture_of_other_formulas": [{"formula": "Sr4Mn2O7", "space_group": "P2_1/c", "share_of_atoms": 0.722, "formation_energy_eV_per_atom": -2.769, "structure_is_by_analogy": true}, {"formula": "Y2O3", "space_group": "Ia-3", "share_of_atoms": 0.278, "formation_energy_eV_per_atom": -3.96, "structure_is_from": "the Materials Project"}], "energy_above_that_mixture_meV_per_atom": 92}, "notes_on_the_results": {"notes": ["Through its 8 O, Sr1 shares faces with 2 Sr, edges with 4 Sr, 3 Y and 4 Mn, and corners with 4 Sr and 3 Y. Through its 7 O, Sr2 shares faces with 2 Sr, edges with 4 Sr, 3 Y and 2 Mn, and corners with 4 Sr, 2 Y and 1 Mn. Through its 6 O, Y shares edges with 6 Sr, 2 Y and 2 Mn, and corners with 5 Sr and 1 Mn. Through its 5 O, Mn shares edges with 6 Sr and 2 Y, and corners with 1 Sr, 1 Y and 2 Mn (Mn–O–Mn 117°).", "Occupations of the d shells' natural orbitals, out of 1 for each spin, with U = 1.7 eV on Mn: Mn, majority 1.00, 0.99 × 3, 0.46 and minority 0.25, 0.13 × 2, 0.09, 0.08.", "The electrons with a U may settle in several states, and this is the lowest that a search found in this cell."]}, "run_times": {"relaxation_and_ground_state": ["The learned potential PET-OMat, first guess at the structure, which DFT may not use (18 atoms): 8 s on 4 vCPUs (Intel Xeon).", "r²SCAN+U single point, 6 runs (spin-polarised): from 26 s to 69 s (both of those: 18 atoms, 48 k-points) on 4 vCPUs, summing to 4.3 min.", "r²SCAN+U single point, 11 runs (spin-polarised): from 12 s (18 atoms, 80 k-points, light settings) to 48 s (36 atoms, 90 k-points) on 16 vCPUs (AMD EPYC), summing to 5.5 min.", "r²SCAN+U search for the lowest filling of the orbitals, 2 runs (spin-polarised, light settings): 18 s (18 atoms, 12 k-points) and 30 s (36 atoms, 6 k-points) on 4 vCPUs.", "r²SCAN+U relaxation, 3 runs (spin-polarised): from 24 s (18 atoms, 80 k-points, 2 steps) to 74 s (36 atoms, 18 k-points, 6 steps) on 16 vCPUs (AMD EPYC), summing to 2.1 min.", "r²SCAN+U single point with band energies, 2 runs (36 atoms, 90 k-points, spin-polarised): 70 s (bands at 18 k-points) and 1.9 min (bands at 62 k-points) on 16 vCPUs (AMD EPYC).", "Together these used 3.2 vCPU-hours."]}}